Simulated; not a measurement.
{"series": "Core levels after adsorption of H2Se on the metals, nitrides and oxides that meet in selective deposition", "what_changes": "the surface", "about": "These values are gathered from the members' own records, and the series may have further members that aren't given here. A pair of members is compared in the methods that have both. The methods disagree on it if two put it in opposite orders, each by more than any stated margin, and it's otherwise too close to tell if one is within that margin. Signs are counted likewise. A percentage is null where the mean size is within the margin. Agreement between methods doesn't show that they're right.", "quantities": [{"quantity": "Se 3d5/2 binding energy from the Fermi level, in eV", "methods_and_checks": ["Plane-wave PAW DFT in VASP 6.6.1, as the difference of total energies with and without a core hole, corrected on a surface for the hole's periodic images. Each functional takes the same structure, which r²SCAN+rVV10 in our DFT code relaxed, mostly from a learned potential's proposal. Each element's binding energies are tied to one measured line, so the functionals' agreement on their size shows little, and it's their changes between members that test them. The runs have a frozen core, and on our test molecules r²SCAN's 2p shifts of Al, Si, P and S were on average 6 to 7% larger than all-electron PySCF's, by up to 0.6 eV, and some metals' were off by as large a share or more. A small shift whose initial- and final-state parts nearly cancel can be off by a larger one. A member with unlike atoms of an element gives the sort that its note names. Unless the quantity names an element, that atom can be of another element from one member to the next, as the one that binds comes first. Outside metals each face has its own zero, its vacuum level, so a change of binding energy between faces includes that of their potentials, and spectra wouldn't show it as it stands. Members can differ in their site and coverage, and their own records have the known errors."], "members": [{"member": "bare Cu(111)", "note": "3d5/2 of Se in H2Se, bonded to 2 H, and to Cu of the surface; its sort is unchecked against measurements", "r²SCAN": 56.3, "RPBE": 56.07, "PBEsol": 55.93}, {"member": "bare Ru(0001)", "note": "3d5/2 of Se in H2Se, bonded to 2 H, and to Ru of the surface; its sort is unchecked against measurements", "r²SCAN": 56.1, "RPBE": 55.88, "PBEsol": 55.74}, {"member": "Ru(0001), with a quarter layer of O in hcp hollows (2×2)", "note": "3d5/2 of Se in H2Se, bonded to 2 H, and to Ru of the surface; its sort is unchecked against measurements", "r²SCAN": 56.01, "RPBE": 55.84, "PBEsol": 55.7}, {"member": "bare Mo(110)", "note": "3d5/2 of Se in H2Se, bonded to 2 H, and to 2 Mo of the surface; its sort is unchecked against measurements", "r²SCAN": 56.24, "RPBE": 56.0, "PBEsol": 55.92}, {"member": "bare TiN(100)", "note": "3d5/2 of Se in H2Se, bonded to 2 H, and to Ti of the surface; its sort is unchecked against measurements", "r²SCAN": 56.91, "RPBE": 56.61, "PBEsol": 56.57}], "agreement": {"margin": 0.1, "all methods": {"on_each_member's_sign": {"agree": 5, "disagree": 0}, "on_each_pair's_order": {"agree": 8, "disagree": 0, "too_close_to_tell": 2}}, "RPBE against r²SCAN": {"on_each_member's_sign": {"agree": 5, "disagree": 0}, "on_each_pair's_order": {"agree": 8, "disagree": 0, "too_close_to_tell": 2}, "mean_difference": -0.232, "mean_absolute_difference_as_percent_of_the_mean_size": 0.4, "mean_absolute_difference_in_changes_between_members_as_percent_of_their_mean_size": 14.0}, "PBEsol against r²SCAN": {"on_each_member's_sign": {"agree": 5, "disagree": 0}, "on_each_pair's_order": {"agree": 8, "disagree": 0, "too_close_to_tell": 2}, "mean_difference": -0.34, "mean_absolute_difference_as_percent_of_the_mean_size": 0.6, "mean_absolute_difference_in_changes_between_members_as_percent_of_their_mean_size": 8.0}}}, {"quantity": "shift from free H2Se's Se bonded to 2 H, in eV", "methods_and_checks": ["Plane-wave PAW DFT in VASP 6.6.1, as the difference of total energies with and without a core hole, corrected on a surface for the hole's periodic images. Each functional takes the same structure, which r²SCAN+rVV10 in our DFT code relaxed, mostly from a learned potential's proposal. Each element's binding energies are tied to one measured line, so the functionals' agreement on their size shows little, and it's their changes between members that test them. The runs have a frozen core, and on our test molecules r²SCAN's 2p shifts of Al, Si, P and S were on average 6 to 7% larger than all-electron PySCF's, by up to 0.6 eV, and some metals' were off by as large a share or more. A small shift whose initial- and final-state parts nearly cancel can be off by a larger one. A member with unlike atoms of an element gives the sort that its note names. Unless the quantity names an element, that atom can be of another element from one member to the next, as the one that binds comes first. Outside metals each face has its own zero, its vacuum level, so a change of binding energy between faces includes that of their potentials, and spectra wouldn't show it as it stands. Members can differ in their site and coverage, and their own records have the known errors."], "members": [{"member": "bare Cu(111)", "note": "3d5/2 of Se in H2Se, bonded to 2 H, and to Cu of the surface; counted from free H2Se's Se bonded to 2 H; its sort is unchecked against measurements", "r²SCAN": -1.32, "RPBE": -1.59, "PBEsol": -1.36}, {"member": "bare Ru(0001)", "note": "3d5/2 of Se in H2Se, bonded to 2 H, and to Ru of the surface; counted from free H2Se's Se bonded to 2 H; its sort is unchecked against measurements", "r²SCAN": -1.32, "RPBE": -1.53, "PBEsol": -1.3}, {"member": "Ru(0001), with a quarter layer of O in hcp hollows (2×2)", "note": "3d5/2 of Se in H2Se, bonded to 2 H, and to Ru of the surface; counted from free H2Se's Se bonded to 2 H; its sort is unchecked against measurements", "r²SCAN": -1.25, "RPBE": -1.42, "PBEsol": -1.21}, {"member": "bare Mo(110)", "note": "3d5/2 of Se in H2Se, bonded to 2 H, and to 2 Mo of the surface; counted from free H2Se's Se bonded to 2 H; its sort is unchecked against measurements", "r²SCAN": -1.6, "RPBE": -1.83, "PBEsol": -1.55}, {"member": "bare TiN(100)", "note": "3d5/2 of Se in H2Se, bonded to 2 H, and to Ti of the surface; counted from free H2Se's Se bonded to 2 H; its sort is unchecked against measurements", "r²SCAN": -2.85, "RPBE": -3.04, "PBEsol": -2.74}, {"member": "hydroxylated monoclinic HfO₂(-111), with 2.3 terminal OH and 2.3 bridging OH per nm²", "note": "3d5/2 of Se in H2Se, bonded to 2 H, and to Hf of the surface; counted from free H2Se's Se bonded to 2 H; its sort is unchecked against measurements", "r²SCAN": -0.9, "HSE06": -0.85, "PBEsol": -0.99}], "agreement": {"margin": 0.1, "all methods": {"on_each_member's_sign": {"agree": 6, "disagree": 0}, "on_each_pair's_order": {"agree": 12, "disagree": 0, "too_close_to_tell": 3}}, "PBEsol against r²SCAN": {"on_each_member's_sign": {"agree": 6, "disagree": 0}, "on_each_pair's_order": {"agree": 12, "disagree": 0, "too_close_to_tell": 3}, "mean_difference": 0.015, "mean_absolute_difference_as_percent_of_the_mean_size": 3.8, "mean_absolute_difference_in_changes_between_members_as_percent_of_their_mean_size": 11.9}, "RPBE against r²SCAN": {"on_each_member's_sign": {"agree": 5, "disagree": 0}, "on_each_pair's_order": {"agree": 7, "disagree": 0, "too_close_to_tell": 3}, "mean_difference": -0.214, "mean_absolute_difference_as_percent_of_the_mean_size": 12.8, "mean_absolute_difference_in_changes_between_members_as_percent_of_their_mean_size": 6.9}}}, {"quantity": "shift from the substrate's own line, of a surface atom that the species has changed, in eV", "methods_and_checks": ["Plane-wave PAW DFT in VASP 6.6.1, as the difference of total energies with and without a core hole, corrected on a surface for the hole's periodic images. Each functional takes the same structure, which r²SCAN+rVV10 in our DFT code relaxed, mostly from a learned potential's proposal. Each element's binding energies are tied to one measured line, so the functionals' agreement on their size shows little, and it's their changes between members that test them. The runs have a frozen core, and on our test molecules r²SCAN's 2p shifts of Al, Si, P and S were on average 6 to 7% larger than all-electron PySCF's, by up to 0.6 eV, and some metals' were off by as large a share or more. A small shift whose initial- and final-state parts nearly cancel can be off by a larger one. A member with unlike atoms of an element gives the sort that its note names. Unless the quantity names an element, that atom can be of another element from one member to the next, as the one that binds comes first. Outside metals each face has its own zero, its vacuum level, so a change of binding energy between faces includes that of their potentials, and spectra wouldn't show it as it stands. Members can differ in their site and coverage, and their own records have the known errors."], "members": [{"member": "bare Cu(111)", "note": "2p3/2 of surface Cu bonded to 9 Cu, and to Se of the species; its sort is unchecked against measurements", "r²SCAN": -0.02, "RPBE": -0.02, "PBEsol": -0.02}, {"member": "bare Ru(0001)", "note": "3d5/2 of surface Ru bonded to 9 Ru, and to Se of the species; its sort is unchecked against measurements", "r²SCAN": -0.28, "RPBE": -0.27, "PBEsol": -0.25}, {"member": "Ru(0001), with a quarter layer of O in hcp hollows (2×2)", "note": "3d5/2 of surface Ru bonded to 9 Ru, and to Se of the species; its sort is unchecked against measurements", "r²SCAN": -0.37, "RPBE": -0.34, "PBEsol": -0.32}, {"member": "bare Mo(110)", "note": "3d5/2 of surface Mo bonded to 10 Mo, and to Se of the species; its sort is unchecked against measurements", "r²SCAN": -0.18, "RPBE": -0.2, "PBEsol": -0.2}, {"member": "bare TiN(100)", "note": "2p3/2 of surface Ti bonded to 5 N, and to Se of the species; its sort is unchecked against measurements", "r²SCAN": 0.06, "RPBE": 0.03, "PBEsol": 0.04}, {"member": "hydroxylated monoclinic HfO₂(-111), with 2.3 terminal OH and 2.3 bridging OH per nm²", "note": "4f7/2 of surface Hf bonded to 6 O, and to Se of the species; its sort is unchecked against measurements", "r²SCAN": 0.13, "HSE06": 0.14, "PBEsol": 0.12}], "agreement": {"margin": 0.1, "all methods": {"on_each_member's_sign": {"agree": 4, "disagree": 0, "too_close_to_tell": 2}, "on_each_pair's_order": {"agree": 11, "disagree": 0, "too_close_to_tell": 4}}, "PBEsol against r²SCAN": {"on_each_member's_sign": {"agree": 4, "disagree": 0, "too_close_to_tell": 2}, "on_each_pair's_order": {"agree": 11, "disagree": 0, "too_close_to_tell": 4}, "mean_difference": 0.005, "mean_absolute_difference_as_percent_of_the_mean_size": 12.5, "mean_absolute_difference_in_changes_between_members_as_percent_of_their_mean_size": 13.9}, "RPBE against r²SCAN": {"on_each_member's_sign": {"agree": 3, "disagree": 0, "too_close_to_tell": 2}, "on_each_pair's_order": {"agree": 7, "disagree": 0, "too_close_to_tell": 3}, "mean_difference": -0.002, "mean_absolute_difference_as_percent_of_the_mean_size": 9.9, "mean_absolute_difference_in_changes_between_members_as_percent_of_their_mean_size": 13.4}}}]}